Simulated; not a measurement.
{"formula": "Ca2InSn5", "space_group": "Pbam", "property": "relaxed structure and formation energy", "method": {"name": "r²SCAN", "program": "dft", "known_error": "On alloys and other crystals with few anions or none in our tests, it missed measured formation enthalpies by 0.05 eV per atom and volumes by 1.5% on average. Its competing phases and elements may have used any of our builds. Put on one zero, their energies agreed within 0.13 meV per atom in nine of ten, but about one magnetic run in fifty ended in another state."}, "notes": ["A learned potential took the relaxation's first steps, and DFT finished it. No distortion of lower symmetry was looked for, except any that an order of spins or orbitals brings, so the crystal may be unstable against one.", "The values with spin–orbit coupling rest on a further run, with no atom moved. All the others leave it out.", "The hull is built from a list of measured and predicted phases of these elements, in the same method. Most of those were relaxed by a learned potential and then loosely by DFT, which in a few left the potential's cell as it was.", "The states at the Fermi level are averaged over about 0.1 eV.", "A label such as Sn1 counts that element's sites, in the structure's order.", "The formation energy is relative to fcc Ca, tetragonal In and grey Sn.", "Our list of phases has no other structure of this formula, so none was compared.", "r²SCAN puts grey tin, the reference for Sn, about 0.1 eV per atom too far below white tin, the metal (against the real difference in Mehl et al., arXiv:2010.07168). So a metal's formation energy can be about 0.1 eV too high for each Sn atom, as our fit to measured intermetallics also finds, with a wide scatter. That changes its energy above the hull only where elemental Sn is a competing phase."], "structure": {"cell": {"a": 6.711, "b": 13.352, "c": 4.728}, "sites": [["Ca", "4g", 0.2416, 0.3727, 0], ["In", "2b", 0, 0, 0.5], ["Sn", "2d", 0, 0.5, 0.5], ["Sn", "4g", 0.242, 0.123, 0], ["Sn", "4h", 0.0092, 0.7498, 0.5]], "relaxed_in": "r²SCAN", "before_relaxation": {"source": "a calculated one from the Alexandria database", "space_group": "Pbam", "cell": {"a": 6.785, "b": 13.596, "c": 4.673}, "sites": [["Ca", "4g", 0.2443, 0.3734, 0], ["In", "2b", 0, 0, 0.5], ["Sn", "2d", 0, 0.5, 0.5], ["Sn", "4g", 0.2448, 0.1242, 0], ["Sn", "4h", 0.008, 0.749, 0.5]]}}, "values": {"formation_energy_eV_per_atom": -0.371, "energy_above_hull_meV_per_atom": 49, "cohesive_energy_eV_per_atom": 3.23, "band_gap_eV": 0.0, "states_at_fermi_level_per_eV_per_atom": 0.45, "unenhanced_sommerfeld_coefficient_mJ_per_K2_per_mol_of_atoms": 1.07, "density_g_per_cm3": 6.18, "volume_Å3_per_atom": 26.48, "magnetic_order": "none", "formation_energy_with_spin_orbit_eV_per_atom": -0.37, "band_gap_with_spin_orbit_eV": 0.0, "states_at_fermi_level_with_spin_orbit_per_eV_per_atom": 0.45, "dimensions_of_bonding": 3, "is_polar": false, "nearest_neighbours_Å": {"In–Sn": 3.3, "Ca–Sn": 3.33}, "neighbours": {"Ca": "10 Sn at 3.33 to 3.36 Å and 2 In at 3.39 Å [cuboctahedron]", "In": "8 Sn (4 at 3.30, 2 at 3.34 and 2 at 3.36 Å) and 4 Ca at 3.39 Å", "Sn1": "4 Ca at 3.33 Å, 6 Sn (2 at 3.34 and 4 at 3.36 Å) and 2 In at 3.36 Å [cuboctahedron]", "Sn2": "2 In at 3.30 Å, 4 Ca at 3.33 to 3.36 Å and 6 Sn (2 at 3.35 and 4 at 3.36 Å) [cuboctahedron]", "Sn3": "4 Ca at 3.33 Å, 7 Sn (1 at 3.34, 2 at 3.35 and 4 at 3.36 Å) and 1 In at 3.34 Å [cuboctahedron]"}, "lowest_mixture_of_other_formulas": [{"formula": "CaSn2", "space_group": "R-3m", "share_of_atoms": 0.562, "formation_energy_eV_per_atom": -0.548, "structure_is_by_analogy": true}, {"formula": "Sn", "share_of_atoms": 0.25}, {"formula": "CaIn2", "space_group": "P6_3/mmc", "share_of_atoms": 0.188, "formation_energy_eV_per_atom": -0.594, "structure_is_from": "the Materials Project"}], "energy_above_that_mixture_meV_per_atom": 49}, "notes_on_the_results": {"notes": ["The relaxed crystal is itself among the listed phases, one from Alexandria.", "No moments survive from a start with parallel spins."]}, "run_times": {"relaxation_and_ground_state": ["The learned potential PET-MAD, first guess at the structure, which DFT may not use (16 atoms): 15 s on 4 vCPUs (AMD EPYC).", "r²SCAN single point, 2 runs (16 atoms): 16 s (24 k-points, spin-polarised) and 19 s (80 k-points, light settings) on 4 vCPUs (AMD EPYC).", "r²SCAN single point, 2 runs (16 atoms): 13 s (80 k-points, spin-polarised, light settings) and 16 s (216 k-points) on 16 vCPUs (AMD EPYC).", "r²SCAN relaxation, 2 runs (16 atoms): 20 s (96 k-points, 5 steps) and 31 s (216 k-points, 6 steps) on 16 vCPUs (AMD EPYC).", "r²SCAN single point with band energies (16 atoms, 126 k-points, bands at 107 k-points): 26 s on 16 vCPUs (AMD EPYC).", "r²SCAN single point with density of states (16 atoms, 64 k-points, 512-point k-mesh for the density of states): 25 s on 16 vCPUs (AMD EPYC).", "r²SCAN+SOC single point with density of states (16 atoms, 64 k-points, 512-point k-mesh for the density of states): 66 s on 16 vCPUs (AMD EPYC).", "Together these used 56 vCPU-minutes."]}}